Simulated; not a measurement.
{"formula": "BaPd4In6", "space_group": "P-6m2", "property": "relaxed structure and formation energy", "method": {"name": "r²SCAN", "program": "dft", "known_error": "On alloys and other crystals with few anions or none in our tests, it missed measured formation enthalpies by 0.05 eV per atom and volumes by 1.5% on average. Its competing phases and elements may have used any of our builds. Put on one zero, their energies agreed within 0.13 meV per atom in nine of ten, but about one magnetic run in fifty ended in another state."}, "notes": ["A learned potential took the relaxation's first steps, and DFT finished it. No distortion of lower symmetry was looked for, except any that an order of spins or orbitals brings, so the crystal may be unstable against one.", "The hull is built from a list of measured and predicted phases of these elements, in the same method. Most of those were relaxed by a learned potential and then loosely by DFT, which in a few left the potential's cell as it was.", "In our tests the cohesive energies of 22 transition metals missed by 0.4 eV per atom on average, and a compound carries its elements' errors in proportion.", "The states at the Fermi level are averaged over about 0.1 eV.", "A label such as Pd1 counts that element's sites, in the structure's order.", "The formation energy is relative to bcc Ba, fcc Pd (ferromagnetic in r²SCAN, unlike the real metal; the moments lower that metal by about 10 meV per Pd atom) and tetragonal In.", "Our list of phases has no other structure of this formula, so none was compared."], "values": {"formation_energy_eV_per_atom": -0.606, "energy_above_hull_meV_per_atom": 3, "cohesive_energy_eV_per_atom": 3.59, "band_gap_eV": 0.0, "states_at_fermi_level_per_eV_per_atom": 0.33, "unenhanced_sommerfeld_coefficient_mJ_per_K2_per_mol_of_atoms": 0.78, "density_g_per_cm3": 8.73, "volume_Å3_per_atom": 21.65, "magnetic_order": "none", "dimensions_of_bonding": 3, "is_polar": false, "nearest_neighbours_Å": {"Pd–In": 2.75, "Ba–In": 3.51}, "neighbours": {"Ba": "12 In (6 at 3.51 and 6 at 3.97 Å) and 6 Pd at 3.62 Å", "Pd1": "9 In (3 at 2.75 and 6 at 2.87 Å) [tricapped trigonal prism]", "Pd2": "6 In (2 at 2.80 and 4 at 2.82 Å), 2 Pd at 2.92 Å and 2 Ba at 3.62 Å", "In1": "5 Pd (1 at 2.75 and 4 at 2.82 Å), 6 In (2 at 3.13 and 4 at 3.28 Å) and 2 Ba at 3.97 Å", "In2": "4 Pd (2 at 2.80 and 2 at 2.87 Å), 6 In (2 at 3.17 and 4 at 3.28 Å) and 2 Ba at 3.51 Å [distorted cuboctahedron]"}, "lowest_mixture_of_other_formulas": [{"formula": "Pd2In3", "space_group": "P-3m1", "share_of_atoms": 0.606, "formation_energy_eV_per_atom": -0.556, "structure_is_from": "the Materials Project"}, {"formula": "BaPdIn2", "space_group": "Cmcm", "share_of_atoms": 0.303, "formation_energy_eV_per_atom": -0.685, "structure_is_from": "the Materials Project"}, {"formula": "BaPd3In2", "space_group": "P6mm", "share_of_atoms": 0.091, "formation_energy_eV_per_atom": -0.707, "structure_is_from": "our own calculations"}], "energy_above_that_mixture_meV_per_atom": 3}, "structure": {"cell": {"a": 7.884, "c": 4.425}, "sites": [["Ba", "1a", 0, 0, 0], ["Pd", "1c", "1/3", "2/3", 0], ["Pd", "3k", 0.7901, 0.2099, 0.5], ["In", "3j", 0.5343, 0.4657, 0], ["In", "3k", 0.1991, 0.8009, 0.5]], "relaxed_in": "r²SCAN", "before_relaxation": {"source": "a calculated one from the Alexandria database", "space_group": "P-6m2", "cell": {"a": 7.938, "c": 4.483}, "sites": [["Ba", "1a", 0, 0, 0], ["Pd", "1c", "1/3", "2/3", 0], ["Pd", "3k", 0.7904, 0.2096, 0.5], ["In", "3j", 0.5348, 0.4652, 0], ["In", "3k", 0.1983, 0.8017, 0.5]]}}, "notes_on_the_results": {"notes": ["The relaxed crystal is itself among the listed phases, one from Alexandria.", "No lower state came from starting with parallel spins."]}, "run_times": {"relaxation_and_ground_state": ["The learned potential PET-MAD, first guess at the structure, which DFT may not use (11 atoms): 14 s on 4 vCPUs (AMD EPYC).", "r²SCAN single point, 5 runs (11 atoms): from 17 s (200 k-points, light settings) to 36 s (200 k-points, spin-polarised, light settings) on 4 vCPUs (AMD EPYC), summing to 2.2 min.", "r²SCAN relaxation, 2 runs (11 atoms, 4 steps): 11 s (225 k-points) and 15 s (539 k-points) on 16 vCPUs.", "r²SCAN single point with band energies (11 atoms, 225 k-points, bands at 116 k-points): 16 s on 16 vCPUs (AMD EPYC).", "Together these used 21 vCPU-minutes."]}}